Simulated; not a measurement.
{"formula": "LaUPu2O8", "space_group": "Pmmm", "property": "electric field gradients and quadrupole couplings", "method": {"name": "r²SCAN+U (U = 1 eV on uranium and 1 eV on Pu)", "program": "dft", "known_error": "In our tests on 74 crystals, none a known magnet or with a U, 83 quadrupole couplings lay typically 10% from the measured ones, but small ones can be far off, and in four salts with nearly degenerate d orbitals Fe's Mössbauer splittings were mostly 1.6 to 3 times too large."}, "notes": ["The gradients are for atoms at rest. Vzz is the tensor's principal value of largest size. A coupling is the size of eQVzz/h, for the isotope's tabulated quadrupole moment Q (Stone, IAEA, INDC(NDS)-0833, 2021). A site's number counts its element's sites in the structure's order.", "Spin–orbit coupling is left out, which can move the gradients at and beside U and Pu. In our tests it moved some heavy elements' by next to nothing, and Bi's in Bi₂Se₃ by over half.", "The gradients are those of the magnetic state, whose order, uneven filling of the orbitals or slight distortion can give a site a gradient or an asymmetry that the structure's symmetry forbids. Where it makes a site's atoms differ, the largest is given. An NQR line leaves out the hyperfine field of that order, which would split it.", "The remaining notes are on the crystal's structure and ground state.", "The ground state's moments on uranium and plutonium are the spins alone, without the orbital moments that spin–orbit coupling brings. The real moments on uranium and plutonium, and their order, may be quite different, or they may vanish.", "In our tests on UO₂, CeO₂ and CeF₃, the gap in r²SCAN+U was about 1 to 3 eV too narrow (against the measured gaps in Chen and Kaltsoyannis, J. Phys. Chem. C 126, 11426, 2022; Lukens et al., Chemical Science, 2023; and Itoh et al., Journal of Luminescence, 2009).", "r²SCAN+U can choose the wrong magnetic order, or give one to a crystal that really has none."], "caution": "Some of these results are doubtful; see the notes after them.", "structure": {"cell": {"a": 3.972, "b": 5.443, "c": 7.555}, "sites": [["La", "1a", 0, 0, 0], ["U", "1c", 0, 0, 0.5], ["Pu", "2t", 0.5, 0.5, 0.2524], ["O", "2o", 0.5, 0.2676, 0], ["O", "2p", 0.5, 0.2411, 0.5], ["O", "4u", 0, 0.2521, 0.2728]], "relaxed_in": "r²SCAN+U (U = 1 eV on uranium and 1 eV on Pu)", "starting_structure": "a calculated one from the Alexandria database"}, "values": {"sites": {"La": {"Vzz_1e21_V_per_m2": 1.54, "asymmetry": 0.68, "Vzz_axis": "along c", "isotope": "139La", "quadrupole_coupling_size_MHz": 7.69, "highest_NQR_line_MHz": 1.57}, "U": {"Vzz_1e21_V_per_m2": null}, "Pu": {"Vzz_1e21_V_per_m2": null}, "O1": {"Vzz_1e21_V_per_m2": 2.05, "asymmetry": 0.51, "isotope": "17O", "quadrupole_coupling_size_MHz": 1.27, "highest_NQR_line_MHz": 0.364}, "O2": {"Vzz_1e21_V_per_m2": -1.92, "asymmetry": 0.09, "isotope": "17O", "quadrupole_coupling_size_MHz": 1.19, "highest_NQR_line_MHz": 0.355}, "O3": {"Vzz_1e21_V_per_m2": -1.63, "asymmetry": 0.74, "isotope": "17O", "quadrupole_coupling_size_MHz": 1.01, "highest_NQR_line_MHz": 0.278}}}, "ground_state": {"method": "r²SCAN+U", "program": "dft", "energy_above_hull_meV_per_atom": 29, "magnetic_order": "antiferromagnetic"}, "notes_on_the_results": {"notes": ["In 10²¹ V/m², Vzz comes out as −28.3 (asymmetry 0.94) at U and −24.5 (asymmetry 0.63) at Pu. That isn't given as a value, since the f shell may be partly filled, and this calculation can't be relied on for which of its orbitals are filled.", "Where the asymmetry is near 1, Vzz's sign and axis say little.", "The remaining notes are on the crystal's structure and ground state.", "An order of the f orbitals shifts atoms by up to 0.02 Å, which is averaged out in the structure that is given.", "The electrons with a U may settle in several states, and this is the lowest that a search found in this cell."]}, "run_times": {"this_property": ["r²SCAN+U single point with electric field gradients (24 atoms, 128 k-points, spin-polarised): 2.1 min on 16 vCPUs (Intel Xeon)."]}}